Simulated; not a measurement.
{"material": "amorphous SiO₂/largely crystalline HfO₂ with an oxide layer of 75% Mo and 25% In", "family": "dipole layers between amorphous silica and largely crystalline hafnia", "design": {"dopant": "Mo", "codopant": "In", "share": 25}, "added_cations_1e14_per_cm2": {"In": 1.81, "Mo": 5.44}, "method": "Learned potentials made this structure. NEP89 quenched the two films, and PET-MAD relaxed them, and then, with every mass set to 25 u, melted the middle of the stack at 5000 K, held it at 3200 K for 4.5 ps, cooled it to 1400 K in 9 ps and then to 100 K, and relaxed it. r²SCAN at 500 eV (PAW, Γ point, dipole correction) then relaxed it for up to 12 steps, towards 0.12 eV/Å. Atoms tagged 0 stayed where the potentials put them, and those tagged 2 moved as one body. The undoped stacks' and crystalline oxides' values were calculated beforehand in the DFT code, with the same PAW files. A threshold shift is the vacuum step of a blank, which is the same stack with a layer of HfO₂, less this stack's.", "check_against_measurements": "This method missed its check: for six elements, differences between mean shifts were 0.32 V off, where 0.25 was allowed and predicting no change gives 0.44. That supports a large change's direction, and not its size. The other quantities are unchecked. No measured shift was compared for In. No measured shift was compared for Mo.", "limits": "There is no silicon channel, gate metal or fixed charge, and the layer was put at the interface by hand. The potentials have no explicit long-range electrostatics. PET-MAD's energies favour large dipoles more than r²SCAN's do, so it probably exaggerates differences between layers. The slab's free faces can set its gap. The melt's height is fixed by an assumed volume for each oxide, which the added thickness mostly repeats.", "note": "This is one small glass. Its step scatters from glass to glass by 0.6 to 1.2 V, depending on the layer, so only the mean of many is a prediction. A state's shares are as the DFT code divides it among the atoms, and another division would give other shares.", "zero_of_the_shifts": "The blank only adds HfO₂ to HfO₂, which should shift nothing, yet its vacuum step lies 0.26 ± 0.05 V from that of the stack with no layer, for an unknown cause. So the zero of these shifts is unsure by about that much, and those from the blank were mostly more negative than the measured ones.", "threshold_shift_of_all_cells_V": {"mean": -0.289, "standard_error": 0.073, "cells": 125, "mean_from_the_stack_with_no_layer": -0.028}, "r2SCAN": {"vacuum_step_hafnia_less_silica_eV": -0.334, "slab_gap_eV": 1.941, "highest_filled_state_shares": {"O": 0.96, "Si": 0.0, "Hf": 0.04, "In": 0.0, "Mo": 0.0}, "lowest_empty_state_shares": {"O": 0.4, "Si": 0.02, "Hf": 0.0, "In": 0.05, "Mo": 0.53}, "threshold_shift_V": -1.031, "largest_force_left_eV_per_angstrom": 0.114, "dopants": {"In": {"effective_coordination_number": 4.76, "oxygen_bond_angstrom": 2.125, "share_of_its_oxygens_on_Si": 0.22, "share_of_its_oxygens_on_Hf": 0.11}, "Mo": {"effective_coordination_number": 4.33, "oxygen_bond_angstrom": 1.809, "share_of_its_oxygens_on_Si": 0.25, "share_of_its_oxygens_on_Hf": 0.46}}, "Si_O_Si_bridges": 43, "oxygens_on_one_Si": 10, "O_O_bonds": 0}, "structure_from_the_learned_potentials": {"cell_angstrom": [10.5, 10.5, 31.0], "elements": "O O O O O Si Si O Si Si Si Si O O O O O O Si O O O Si O Si Si O Si Si O O O O O O Si O O O O Si O O O O Si Si Si O O O Si Si Si O O O O O O O Si O O O Si O O Si Si O O Hf O O O Hf Hf O O O O Hf O O Hf O O Hf O Hf O O O Hf O O O O O Hf Hf O O O O O O O Hf O O O O O O O Hf Hf Hf Hf O O O O O Hf O O Hf Hf O O Hf Hf O O Hf Hf O Hf Hf O O O In Mo O O Mo O O Mo O O O O O O O Mo In O O O O O O Mo Mo O O O", "tags": "00011101110100101100001110110011101000110001010010101100001001111000111112211211212111211122221112222112222221121112112221112222221211211211122111111111111111111111111111111", "positions_angstrom": [[0.65, 7.372, 8.943], [7.923, 1.244, 9.172], [8.606, 9.774, 6.159], [2.51, 2.733, 12.954], [2.596, 10.331, 11.622], [7.643, 7.032, 10.294], [7.054, 9.508, 6.601], [6.538, 8.034, 10.919], [8.022, 2.836, 9.567], [5.243, 7.452, 11.69], [3.577, 5.791, 7.534], [2.859, 9.205, 12.765], [9.646, 9.429, 8.466], [1.666, 3.479, 5.607], [9.046, 7.773, 10.47], [0.365, 2.667, 7.705], [10.302, 5.404, 11.776], [2.122, 6.157, 11.54], [6.63, 6.561, 7.337], [2.725, 1.775, 7.228], [2.504, 6.864, 6.935], [7.392, 6.573, 8.781], [1.102, 1.999, 12.87], [0.653, 1.489, 11.415], [9.151, 3.26, 14.196], [6.426, 0.661, 8.909], [5.627, 0.585, 10.316], [8.878, 4.648, 11.627], [10.016, 9.482, 6.898], [9.395, 3.806, 5.834], [9.159, 3.451, 10.558], [7.739, 5.644, 11.105], [1.141, 0.718, 13.897], [0.58, 0.2, 6.715], [6.961, 0.736, 12.562], [1.262, 1.297, 7.718], [8.175, 3.65, 8.147], [7.003, 2.709, 5.908], [6.745, 2.881, 10.645], [4.503, 6.575, 10.568], [0.353, 3.848, 6.558], [1.536, 0.612, 9.147], [5.041, 6.431, 7.625], [4.932, 2.244, 12.414], [3.737, 4.37, 6.788], [5.139, 5.817, 14.185], [5.783, 1.675, 6.217], [3.136, 2.977, 6.223], [8.344, 4.238, 13.128], [4.432, 2.27, 5.49], [1.595, 8.179, 13.01], [7.929, 3.869, 6.56], [3.24, 5.575, 10.532], [1.321, 0.212, 10.686], [6.676, 9.743, 8.174], [6.801, 7.912, 6.432], [5.627, 1.62, 7.851], [6.175, 0.134, 5.775], [5.801, 6.532, 12.88], [0.434, 5.36, 7.175], [0.163, 8.031, 6.482], [10.198, 8.477, 9.634], [0.434, 9.378, 10.733], [6.356, 5.381, 15.118], [4.24, 8.549, 12.287], [0.928, 6.899, 7.388], [2.892, 5.455, 8.965], [7.207, 5.324, 6.45], [6.091, 1.625, 11.496], [3.879, 3.457, 12.531], [3.688, 4.114, 11.072], [4.28, 4.525, 13.667], [6.282, 8.334, 19.159], [1.493, 0.156, 23.497], [10.237, 8.261, 25.507], [6.684, 6.484, 21.847], [3.49, 6.754, 18.226], [3.24, 1.573, 23.981], [8.269, 1.121, 19.695], [10.164, 1.125, 21.856], [6.742, 0.203, 25.452], [9.314, 1.204, 17.163], [10.238, 6.821, 23.984], [0.146, 6.406, 16.852], [2.893, 5.293, 17.119], [8.548, 5.967, 21.135], [4.989, 7.936, 23.694], [7.954, 7.269, 19.597], [1.552, 0.618, 21.277], [5.211, 7.85, 17.36], [4.99, 9.409, 25.082], [8.5, 5.407, 23.498], [3.239, 0.203, 25.454], [8.486, 7.933, 23.696], [4.049, 0.661, 18.445], [2.208, 0.365, 19.144], [2.958, 5.116, 19.767], [6.736, 8.262, 25.51], [4.989, 2.687, 23.69], [6.741, 5.452, 25.453], [4.99, 4.158, 25.081], [1.588, 7.833, 21.363], [6.766, 0.992, 16.109], [10.242, 5.452, 25.457], [3.24, 5.454, 25.455], [3.24, 8.263, 25.508], [8.5, 0.156, 23.498], [1.492, 5.406, 23.498], [10.242, 0.201, 25.455], [4.375, 8.671, 15.752], [5.264, 3.871, 20.787], [8.49, 2.684, 23.695], [3.207, 6.723, 21.892], [2.894, 9.415, 21.564], [2.031, 2.385, 15.764], [1.489, 7.934, 23.697], [0.516, 9.442, 20.505], [1.267, 9.197, 18.438], [3.238, 6.824, 23.983], [6.737, 6.823, 23.984], [1.49, 9.408, 25.083], [9.78, 6.864, 13.838], [8.122, 4.122, 20.746], [3.368, 1.346, 21.886], [4.994, 0.16, 23.497], [10.241, 3.012, 25.505], [8.49, 9.407, 25.083], [6.738, 3.013, 25.506], [1.492, 2.684, 23.693], [1.492, 4.158, 25.082], [8.368, 0.128, 21.372], [3.242, 3.012, 25.507], [3.132, 9.776, 14.283], [4.877, 5.666, 21.327], [6.739, 1.574, 23.982], [10.281, 6.912, 21.84], [5.92, 9.553, 14.691], [8.493, 4.158, 25.082], [4.766, 10.382, 21.376], [6.898, 1.417, 21.881], [6.786, 2.76, 20.269], [10.241, 1.571, 23.981], [4.991, 5.409, 23.496], [1.604, 2.639, 20.397], [1.536, 5.463, 14.157], [1.168, 4.661, 16.139], [7.735, 1.074, 17.732], [8.573, 9.764, 14.48], [4.508, 9.435, 19.464], [0.812, 6.474, 12.951], [0.848, 3.734, 18.008], [0.046, 3.026, 13.44], [7.255, 0.289, 14.397], [5.055, 6.701, 19.603], [6.696, 9.408, 20.991], [2.7, 8.392, 17.14], [6.936, 2.649, 18.206], [9.861, 5.752, 19.366], [8.006, 6.64, 16.993], [3.494, 2.634, 18.277], [2.146, 0.685, 15.48], [8.27, 5.942, 15.028], [4.169, 6.952, 14.84], [3.806, 0.289, 16.416], [5.226, 1.264, 19.906], [1.93, 7.524, 19.386], [9.541, 4.258, 15.435], [9.872, 8.642, 18.153], [2.242, 3.616, 19.092], [9.426, 6.873, 18.062], [1.078, 10.413, 16.585], [7.099, 9.865, 18.101], [8.323, 1.95, 14.452]]}, "structure_after_r2SCAN": {"cell_angstrom": [10.5, 10.5, 31.0], "elements": "O O O O O Si Si O Si Si Si Si O O O O O O Si O O O Si O Si Si O Si Si O O O O O O Si O O O O Si O O O O Si Si Si O O O Si Si Si O O O O O O O Si O O O Si O O Si Si O O Hf O O O Hf Hf O O O O Hf O O Hf O O Hf O Hf O O O Hf O O O O O Hf Hf O O O O O O O Hf O O O O O O O Hf Hf Hf Hf O O O O O Hf O O Hf Hf O O Hf Hf O O Hf Hf O Hf Hf O O O In Mo O O Mo O O Mo O O O O O O O Mo In O O O O O O Mo Mo O O O", "tags": "00011101110100101100001110110011101000110001010010101100001001111000111112211211212111211122221112222112222221121112112221112222221211211211122111111111111111111111111111111", "positions_angstrom": [[0.65, 7.372, 8.943], [7.923, 1.244, 9.172], [8.606, 9.774, 6.159], [2.614, 2.678, 12.908], [2.623, 10.333, 11.612], [7.656, 7.028, 10.296], [7.054, 9.508, 6.601], [6.564, 8.036, 10.927], [8.046, 2.841, 9.563], [5.248, 7.471, 11.672], [3.577, 5.791, 7.534], [2.902, 9.239, 12.784], [9.646, 9.429, 8.466], [1.666, 3.479, 5.607], [9.052, 7.781, 10.464], [0.365, 2.667, 7.705], [10.333, 5.446, 11.755], [2.136, 6.209, 11.515], [6.63, 6.561, 7.337], [2.725, 1.775, 7.228], [2.504, 6.864, 6.935], [7.392, 6.573, 8.781], [1.17, 2.01, 12.876], [0.678, 1.48, 11.437], [9.272, 3.287, 14.156], [6.426, 0.661, 8.909], [5.638, 0.619, 10.324], [8.93, 4.659, 11.61], [10.016, 9.482, 6.898], [9.395, 3.806, 5.834], [9.197, 3.451, 10.54], [7.77, 5.635, 11.088], [1.178, 0.779, 13.95], [0.58, 0.2, 6.715], [7.061, 0.78, 12.518], [1.262, 1.297, 7.718], [8.175, 3.65, 8.147], [7.003, 2.709, 5.908], [6.77, 2.912, 10.616], [4.48, 6.67, 10.511], [0.353, 3.848, 6.558], [1.536, 0.612, 9.147], [5.041, 6.431, 7.625], [5.044, 2.318, 12.444], [3.737, 4.37, 6.788], [5.19, 5.834, 14.19], [5.783, 1.675, 6.217], [3.136, 2.977, 6.223], [8.406, 4.22, 13.102], [4.432, 2.27, 5.49], [1.646, 8.215, 13.036], [7.929, 3.869, 6.56], [3.256, 5.62, 10.53], [1.336, 0.21, 10.693], [6.676, 9.743, 8.174], [6.801, 7.912, 6.432], [5.627, 1.62, 7.851], [6.175, 0.134, 5.775], [5.772, 6.477, 12.814], [0.434, 5.36, 7.175], [0.163, 8.031, 6.482], [10.207, 8.482, 9.636], [0.452, 9.375, 10.733], [6.441, 5.414, 15.085], [4.29, 8.581, 12.318], [0.928, 6.899, 7.388], [2.892, 5.455, 8.965], [7.207, 5.324, 6.45], [6.146, 1.66, 11.49], [3.95, 3.495, 12.561], [3.766, 4.198, 11.12], [4.295, 4.53, 13.751], [6.499, 8.431, 19.118], [1.717, 0.256, 23.468], [10.462, 8.362, 25.479], [6.908, 6.602, 21.812], [3.694, 6.831, 18.196], [3.464, 1.673, 23.952], [8.452, 1.237, 19.64], [10.385, 1.217, 21.811], [6.966, 0.303, 25.423], [9.478, 1.344, 17.099], [10.462, 6.921, 23.955], [0.255, 6.391, 16.772], [3.068, 5.398, 17.064], [8.771, 6.079, 21.112], [5.213, 8.036, 23.665], [8.191, 7.381, 19.58], [1.78, 0.713, 21.25], [5.404, 7.982, 17.304], [5.214, 9.509, 25.054], [8.725, 5.508, 23.469], [3.464, 0.304, 25.425], [8.711, 8.034, 23.667], [4.283, 0.754, 18.412], [2.467, 0.452, 19.137], [3.175, 5.213, 19.713], [6.96, 8.362, 25.481], [5.213, 2.787, 23.662], [6.965, 5.552, 25.424], [5.214, 4.259, 25.052], [1.82, 7.916, 21.342], [6.95, 1.061, 16.058], [10.467, 5.553, 25.429], [3.464, 5.554, 25.426], [3.465, 8.364, 25.479], [8.725, 0.256, 23.469], [1.716, 5.506, 23.47], [10.466, 0.302, 25.426], [4.492, 8.75, 15.725], [5.461, 3.974, 20.749], [8.714, 2.785, 23.666], [3.441, 6.819, 21.854], [3.126, 9.504, 21.543], [2.172, 2.516, 15.722], [1.713, 8.034, 23.668], [0.762, 9.531, 20.458], [1.483, 9.296, 18.437], [3.462, 6.924, 23.954], [6.961, 6.923, 23.955], [1.714, 9.509, 25.054], [9.824, 6.869, 13.847], [8.312, 4.258, 20.66], [3.594, 1.442, 21.849], [5.219, 0.26, 23.468], [10.466, 3.112, 25.476], [8.714, 9.508, 25.054], [6.962, 3.113, 25.478], [1.717, 2.784, 23.665], [1.716, 4.258, 25.054], [8.568, 0.27, 21.346], [3.466, 3.112, 25.478], [3.191, 9.849, 14.281], [5.114, 5.772, 21.302], [6.963, 1.675, 23.953], [10.503, 7.027, 21.816], [5.998, 9.661, 14.636], [8.717, 4.258, 25.053], [4.977, 10.477, 21.352], [7.124, 1.565, 21.849], [6.98, 2.879, 20.213], [10.465, 1.671, 23.952], [5.215, 5.509, 23.468], [1.83, 2.742, 20.39], [1.599, 5.502, 14.125], [1.346, 4.679, 16.116], [7.912, 1.186, 17.696], [8.654, 9.734, 14.425], [4.733, 9.528, 19.427], [0.843, 6.516, 12.945], [1.038, 3.804, 18.004], [0.173, 3.128, 13.386], [7.389, 0.325, 14.355], [5.285, 6.79, 19.556], [6.92, 9.529, 20.948], [2.877, 8.477, 17.115], [7.088, 2.755, 18.142], [10.122, 5.872, 19.367], [8.134, 6.676, 17.047], [3.692, 2.722, 18.247], [2.279, 0.801, 15.485], [8.369, 5.939, 15.114], [4.278, 7.016, 14.84], [3.949, 0.404, 16.372], [5.437, 1.366, 19.875], [2.166, 7.616, 19.364], [9.628, 4.254, 15.424], [10.114, 8.68, 18.082], [2.447, 3.704, 19.07], [9.626, 6.928, 18.04], [1.242, 10.556, 16.638], [7.312, 9.965, 18.065], [8.54, 1.915, 14.374]]}, "run_times": ["melt and quench of 2 cells with the learned potential PET-MAD, 64 runs (173 atoms): 3,303 to 6,552 s each on 4 vCPUs (AMD EPYC).", "r²SCAN relaxation, 128 runs (173 atoms): 122 to 1,024 s each on 16 vCPUs (AMD EPYC, Intel Xeon).", "HSE06 single point, 3 runs (173 atoms): 577 to 1,211 s each on 16 vCPUs (AMD EPYC, Intel Xeon)."]}